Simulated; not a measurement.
{"formula": "KInGe", "space_group": "P4/nmm", "property": "band gap", "method": {"name": "HSE06, without phonons or spin–orbit coupling", "program": "dft", "known_error": "In our tests HSE06 closed several narrow gaps, of up to 0.3 eV, and an optical one of 0.75 eV. A zero can also be false where the real crystal has a lower symmetry."}, "caution": "Some of these results are doubtful; see the notes after them.", "values": {"band_gap_eV": 0.0, "band_gap_with_spin_orbit_eV": null}, "structure": {"origin_choice": 2, "cell": {"a": 4.612, "c": 8.24}, "sites": [["K", "2c", 0.25, 0.25, 0.3473], ["In", "2a", 0.75, 0.25, 0], ["Ge", "2c", 0.25, 0.25, 0.7939]], "relaxed_in": "r²SCAN", "starting_structure": "a calculated one from the Alexandria database"}, "ground_state": {"method": "r²SCAN", "program": "dft", "energy_above_hull_meV_per_atom": 16, "band_gap_eV": 0.0, "magnetic_order": "none"}, "notes_on_the_results": {"notes": ["The valence and conduction bands overlap, by at least 0.60 eV.", "With spin–orbit coupling a gap may open where bands touch or cross.", "HSE06 with spin–orbit coupling wasn't run, since so plain a metal would have no gap with it either."]}, "run_times": {"this_property": ["HSE06 single point with band energies (6 atoms, 108 k-points, bands at 6 k-points): 18 s on 16 vCPUs (Intel Xeon)."]}}